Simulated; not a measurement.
{"formula": "CaNiTi(PO4)3", "space_group": "R3c", "property": "orbital make-up of the electronic states", "method": {"name": "r²SCAN+U (U = 2.4 eV on Ni and 1.4 eV on Ti), with Löwdin's projections of the states", "program": "our DFT code", "known_error": "In our tests on eleven compounds of Cr to Ni, VASP's U, which acts on other orbitals than our DFT code's, gave the d states 1 to 9 points more of the valence edge, in one made the lowest empty state another band's, and moved the d states' centre up by up to 0.4 eV and the anion's p down by up to 0.6 in the five where those were compared, while another choice of orbitals often changes a share by 10 to 60% of itself."}, "notes": ["Our DFT code projects the states on free atoms' orbitals, made orthogonal by Löwdin's method, and our own script averages over energy, so counts and shares are approximate.", "A shell's centre is the mean energy of the middle 80% of its filled states, over all its element's atoms, and its marks are the means around their 10% and 90% points. Its count includes its share of the bonds, so a formally empty shell has one too.", "What a shell has below the lowest energy that is counted, as in the 2s bands of N, O and F, is left out, so its count can be short.", "Energies are from the Fermi level, and states are counted down to −12 eV. A shell may have gaps between its marks, so its centre is a mean and needn't be a level. Weight in a distant band can pull a mark far out, and the centre too.", "The U lowers the filled states of the shell that it acts on and raises the empty ones, so these figures depend on its size.", "Densities of states are of both spins, and are converged to about 5%, except beside narrow peaks and in dips. Those at the Fermi level are averaged over about 0.1 eV, so beside a steep edge they take in its tail.", "The rest of the states lies in shells that aren't named, such as most elements' outer s, or in no orbital, as between the atoms. Most metals' empty p shells aren't projected on, so their neighbours' counts and shares take in part of that weight.", "The empty d shell of Ca is projected on for the shares, and not for the counts.", "The d shell of Ca is wide enough to take in part of the neighbours' states, so its weight at the Fermi level can be too high.", "The remaining notes are on the crystal's structure and ground state.", "r²SCAN+U can choose the wrong magnetic order, or give one to a crystal that really has none."], "caution": "The crystal's structure or ground state is in some doubt; see the notes after the results.", "structure": {"cell": {"a": 8.522, "c": 21.674}, "sites": [["Ca", "6a", 0, 0, -0.0005], ["Ni", "6a", 0, 0, 0.1426], ["Ti", "6a", 0, 0, 0.3507], ["P", "18b", 0.0441, 0.3791, 0.4127], ["O", "18b", 0.0275, 0.2087, 0.6873], ["O", "18b", 0.0304, 0.1909, 0.4125], ["O", "18b", 0.1541, 0.4722, 0.4714], ["O", "18b", 0.1682, 0.4792, 0.7483]], "relaxed_in": "r²SCAN+U (U = 2.4 eV on Ni and 1.4 eV on Ti)", "starting_structure": "a calculated one from the Materials Project"}, "values": {"filled_shells": {"Ni 3d": {"electrons_per_atom": 8.0, "centre_eV": -2.99, "lower_mark_eV": -5.8, "upper_mark_eV": -1.0}, "Ti 3d": {"electrons_per_atom": 1.9, "centre_eV": -4.48, "lower_mark_eV": -7.8, "upper_mark_eV": -1.6}, "P 3p": {"electrons_per_atom": 1.0, "centre_eV": -5.46, "lower_mark_eV": -6.8, "upper_mark_eV": -2.6}, "O 2p": {"electrons_per_atom": 5.0, "centre_eV": -3.29, "lower_mark_eV": -6.9, "upper_mark_eV": -0.9}}, "states_at_the_fermi_level_per_eV_per_atom": 0.077, "mean_states_per_eV_per_atom_in_ranges_from_the_fermi_level": {"−1.5 to 0 eV": 0.61, "−0.3 to 0 eV": 0.12, "0 to 0.3 eV": 0.11, "0 to 1.5 eV": 0.037}, "shares_at_the_fermi_level_percent": {"O 2p": 76, "Ni 3d": 20, "P 3p": 1, "the rest": 3}, "states_at_the_fermi_level_per_eV_per_atom_of_its_element": {"Ca 3d": 0.003, "Ni 3d": 0.27, "Ti 3d": 0.003, "P 3p": 0.003, "O 2p": 0.088}}, "ground_state": {"method": "r²SCAN+U", "program": "our DFT code", "energy_above_hull_meV_per_atom": 64, "magnetic_order": "ferromagnetic"}, "notes_on_the_results": {"notes": ["Within 1.5 eV of the Fermi level the density of states, per eV and atom and averaged over about 0.1 eV, is highest (0.99) at −0.95 eV. It stays above half of that from −1.63 to −0.48 eV, which reaches beyond those 1.5 eV. Within 1.5 eV of the Fermi level it is lowest (0.000) at the upper end of that range.", "The remaining notes are on the crystal's structure and ground state.", "The gap depends on the magnetic order: on the k-points of the final runs in r²SCAN+U, an order with opposed spins at +5.3 meV per Ni has a gap of about 0.5 eV, where the given order has none.", "The electrons with a U may settle in several states, and this is the lowest that a search found in this cell.", "The crystal comes out as a metal with its U, which suits insulators: a U favours moments, and an order of charges or orbitals that would open a gap can be missed."]}, "run_times": {"this_property": ["Our DFT code, r²SCAN+U single point with density of states, 2 runs (36 atoms, 5×5×5 k-mesh, 10×10×10 k-mesh for the density of states, spin-polarised): 5.6 min each on 16 vCPUs (AMD EPYC).", "Of these, the runs added for the analysis of the shells (methods run: r²SCAN+U) used 89 vCPU-minutes.", "Of these, the runs added for the analysis of the Fermi level (methods run: r²SCAN+U) used 90 vCPU-minutes.", "A calculation may also rest on runs that weren't added for it."]}}